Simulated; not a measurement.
{"formula": "Ba3MgPu2O9", "space_group": "P-3m1", "property": "altermagnetism and spin splitting", "method": {"name": "r²SCAN+U (U = 1 eV on Pu)", "program": "dft", "known_error": "Its classing of a given order agreed with a second analysis for all 137 antiferromagnets in our tests, so it is as sure as the calculated order and structure."}, "notes": ["These values belong to the calculated collinear order, which may well not be the real one, and another order would have others.", "In the calculated order, spins are opposed in all of the Pu–Pu pairs at 4.33 Å and in none at 5.92 Å. The real crystal's pattern can be another.", "The values leave out spin–orbit coupling.", "The remaining notes are on the crystal's structure and ground state.", "The moments on plutonium are the spins alone, without the orbital moment, which opposes the spin and is usually as large or larger. The real moments on plutonium, and their order, may be quite different, or they may vanish.", "r²SCAN+U can choose the wrong magnetic order, or give one to a crystal that really has none."], "caution": "Some of these results are doubtful; see the notes after them.", "values": {"is_altermagnet": false, "largest_spin_moment_within_a_sphere_μB": 2.74, "best_other_order_less_best_altermagnet_meV_per_magnetic_atom": -0.2}, "structure": {"cell": {"a": 5.997, "c": 7.404}, "sites": [["Ba", "1a", 0, 0, 0], ["Ba", "2d", "1/3", "2/3", 0.3478], ["Mg", "1b", 0, 0, 0.5], ["Pu", "2d", "1/3", "2/3", 0.824], ["O", "3e", 0.5, 0, 0], ["O", "6i", 0.1672, 0.8328, 0.6658]], "relaxed_in": "r²SCAN+U (U = 1 eV on Pu)", "starting_structure": "a calculated one from the Alexandria database"}, "ground_state": {"method": "r²SCAN+U", "program": "dft", "energy_above_hull_meV_per_atom": 0, "magnetic_order": "antiferromagnetic"}, "notes_on_the_results": {"notes": ["It isn't an altermagnet, since a translation takes one spin's atoms to the other's, which makes the two spins' bands the same at every k-point. Of the orders that were searched, the best altermagnet lies within 0.5 meV per Pu of it, which is too close to rank. That compares the best order of each sort on the structure and k-points of the search's rougher runs, and so leaves out what each gains by relaxing.", "The remaining notes are on the crystal's structure and ground state.", "An order of the f orbitals shifts atoms by up to 0.09 Å, which is averaged out in the structure that is given."]}}